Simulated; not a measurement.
{"formula": "AgZnRuF6", "space_group": "P-31c", "property": "Mössbauer parameters", "of": {"nucleus": "99Ru"}, "method": {"name": "r²SCAN", "program": "dft", "known_error": "In our tests its isomer shifts missed 11 measured ones by 0.06 mm/s on average, of a range of 1.9."}, "notes": ["The parameters are for atoms at rest. Velocities are for the γ ray of 89.4 keV. The coupling is eQVzz, for the excited level's tabulated quadrupole moment Q of +231 mb (Stone, IAEA, INDC(NDS)-0833, 2021).", "The hyperfine field rests on the calculated magnetic order, leaves out its orbital and dipolar parts, which can be as large, and isn't given as a value. In our tests on two oxides, with parallel spins, it was 0.9 and 2.9 times the measured one.", "The isomer shift is against Ru metal, from the density at the nucleus by a straight line that is fitted to the measured shifts of 11 sites. Four of those are complex ions, which we calculated in salts of our own choice. We haven't compared this nucleus's calculated couplings with measured ones.", "The gradients are those of the magnetic state, whose order, uneven filling of the orbitals or slight distortion can give a site a gradient or an asymmetry that the structure's symmetry forbids.", "The gradient at Ru depends on how its open d shell is filled, which spin–orbit coupling, left out here, can change. In our tests on four salts of Fe with nearly degenerate d orbitals, the splittings were mostly 1.6 to 3 times too large.", "The remaining notes are on the crystal's structure and ground state.", "r²SCAN can choose the wrong magnetic order, or give one to a crystal that really has none."], "caution": "The crystal's structure or ground state is in some doubt; see the notes after the results.", "structure": {"cell": {"a": 5.374, "c": 10.236}, "sites": [["Ag", "2b", 0, 0, 0], ["Zn", "2c", "1/3", "2/3", 0.25], ["Ru", "2d", "2/3", "1/3", 0.25], ["F", "12i", 0.0048, 0.3593, 0.6473]], "relaxed_in": "r²SCAN", "starting_structure": "a calculated one from the Alexandria database"}, "values": {"sites": {"Ru": {"isomer_shift_mm_per_s": -0.77, "quadrupole_coupling_mm_per_s": 1.39, "Vzz_1e21_V_per_m2": 18.0, "asymmetry": 0, "Vzz_axis": "along c", "contact_hyperfine_field_T": null}}}, "ground_state": {"method": "r²SCAN", "program": "dft", "energy_above_hull_meV_per_atom": 54, "magnetic_order": "antiferromagnetic", "kind_of_order_is_decided_in_this_method": false}, "notes_on_the_results": {"notes": ["At Ru the calculation gives a contact hyperfine field of size 20.4 T.", "By Löwdin's projections, Ru's d orbitals hold 6.22 electrons, and dxy + dx²−y² − (dxz + dyz)/2 − dz² is +0.40, with z along the axis of Vzz. These counts move charge from anions to cations, so they compare only between sites with like neighbours, and to about 0.03 electron. A positive imbalance makes Vzz more positive, but uneven p orbitals, which aren't counted, often outweigh it.", "The remaining notes are on the crystal's structure and ground state.", "The magnetic order is undecided, since the states that were compared may fill their orbitals differently.", "Without a U, the gap in r²SCAN of a compound with moments on an open d shell can be several times too narrow.", "The ground state leaves out spin–orbit coupling, which is strong on Ru, and can change or remove the moments, and with them the order and any gap."]}, "run_times": {"this_property": ["r²SCAN single point with electric field gradients (18 atoms, 168 k-points, spin-polarised): 5.3 min on 16 vCPUs (AMD EPYC).", "r²SCAN single point (18 atoms, 168 k-points, spin-polarised): 5.8 min on 16 vCPUs (AMD EPYC).", "Together these used 2.9 vCPU-hours."]}}